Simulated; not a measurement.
{"formula": "VWCoIr", "space_group": "Pmmm", "property": "orbital make-up of the electronic states", "method": {"name": "r²SCAN, with Löwdin's projections of the states", "program": "our DFT code", "known_error": "In our tests on 61 crystals, our DFT code and VASP agreed within 0.05 eV on a centre and 1 point on a share nine times in ten, but another choice of orbitals often changes a share by 10 to 60% of itself, and typically moves a centre by 0.1 eV, or by 0.3 for an early metal's d and 0.7 for a metal's p."}, "notes": ["Our DFT code projects the states on free atoms' orbitals, made orthogonal by Löwdin's method, and our own script averages over energy, so counts and shares are approximate.", "A shell's centre is the mean energy of the middle 80% of its filled states, over all its element's atoms, and its marks are the means around their 10% and 90% points. Its count includes its share of the bonds, so a formally empty shell has one too.", "Energies are from the Fermi level, and states are counted down to −12 eV, or −17 for V 3d and W 5d. A shell may have gaps between its marks, so its centre is a mean and needn't be a level. Weight in a distant band can pull a mark far out, and the centre too.", "Densities of states are of both spins, and are converged to about 5%, except beside narrow peaks and in dips. Those at the Fermi level are averaged over about 0.1 eV, so beside a steep edge they take in its tail.", "The rest of the states lies in shells that aren't named, such as most elements' outer s, or in no orbital, as between the atoms. Most metals' empty p shells aren't projected on, so their neighbours' counts and shares take in part of that weight.", "These states are calculated without spin–orbit coupling, which would split Ir 5d and W 5d.", "The remaining notes are on the crystal's structure and ground state.", "r²SCAN puts the magnetic metals Cr, Fe and Co too low in energy beside many of their compounds, so one that has been made can seem unstable, most of all where that element is among its competing phases.", "r²SCAN can give a metal moments that are too large, or that the real one lacks, and can choose the wrong order."], "structure": {"cell": {"a": 3.716, "b": 3.739, "c": 3.844}, "sites": [["V", "1a", 0, 0, 0], ["W", "1d", 0.5, 0, 0.5], ["Co", "1g", 0, 0.5, 0.5], ["Ir", "1f", 0.5, 0.5, 0]], "relaxed_in": "r²SCAN", "starting_structure": "a calculated one from the Alexandria database"}, "values": {"filled_shells": {"V 3d": {"electrons_per_atom": 3.9, "centre_eV": -2.04, "lower_mark_eV": -5.0, "upper_mark_eV": -0.3}, "W 5d": {"electrons_per_atom": 5.0, "centre_eV": -3.04, "lower_mark_eV": -5.6, "upper_mark_eV": -0.7}, "Co 3d": {"electrons_per_atom": 7.8, "centre_eV": -2.04, "lower_mark_eV": -4.3, "upper_mark_eV": -0.6}, "Ir 5d": {"electrons_per_atom": 7.9, "centre_eV": -3.74, "lower_mark_eV": -5.6, "upper_mark_eV": -1.2}}, "states_at_the_fermi_level_per_eV_per_atom": 0.75, "mean_states_per_eV_per_atom_in_ranges_from_the_fermi_level": {"−1.5 to 0 eV": 1.24, "−0.3 to 0 eV": 0.89, "0 to 0.3 eV": 0.6, "0 to 1.5 eV": 0.8}, "shares_at_the_fermi_level_percent": {"V 3d": 34, "Co 3d": 22, "W 5d": 22, "Ir 5d": 13, "the rest": 10}, "states_at_the_fermi_level_per_eV_per_atom_of_its_element": {"V 3d": 1.02, "W 5d": 0.66, "Co 3d": 0.66, "Ir 5d": 0.38}}, "ground_state": {"method": "r²SCAN", "program": "our DFT code", "energy_above_hull_meV_per_atom": 117, "magnetic_order": "antiferromagnetic"}, "notes_on_the_results": {"notes": ["Within 1.5 eV of the Fermi level the density of states, per eV and atom and averaged over about 0.1 eV, is highest (1.52) at −0.95 eV. Within 1.5 eV of the Fermi level it is lowest (0.48) at +0.40 eV."]}, "run_times": {"this_property": ["Our DFT code, r²SCAN single point with density of states (8 atoms, 450 k-points, 2,754-point k-mesh for the density of states, spin-polarised): 30 s on 16 vCPUs (AMD EPYC)."]}}